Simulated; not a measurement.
{"formula": "Sc2AgAl2", "space_group": "P4/mbm", "property": "orbital make-up of the electronic states", "method": {"name": "r²SCAN, with Löwdin's projections of the states", "program": "our DFT code", "known_error": "In our tests on 61 crystals, our DFT code and VASP agreed within 0.05 eV on a centre and 1 point on a share nine times in ten, but another choice of orbitals often changes a share by 10 to 60% of itself, and typically moves a centre by 0.1 eV, or by 0.3 for an early metal's d and 0.7 for a metal's p."}, "notes": ["Our DFT code projects the states on free atoms' orbitals, made orthogonal by Löwdin's method, and our own script averages over energy, so counts and shares are approximate.", "A shell's centre is the mean energy of the middle 80% of its filled states, over all its element's atoms, and its marks are the means around their 10% and 90% points. Its count includes its share of the bonds, so a formally empty shell has one too.", "Energies are from the Fermi level, and states are counted down to −12 eV, or −17 for Sc 3d and Al 3p. A shell may have gaps between its marks, so its centre is a mean and needn't be a level. Weight in a distant band can pull a mark far out, and the centre too.", "Densities of states are of both spins, and are converged to about 5%, except beside narrow peaks and in dips. Those at the Fermi level are averaged over about 0.1 eV, so beside a steep edge they take in its tail.", "The rest of the states lies in shells that aren't named, such as most elements' outer s, or in no orbital, as between the atoms. Most metals' empty p shells aren't projected on, so their neighbours' counts and shares take in part of that weight.", "The d shell of Sc is wide enough to take in part of the neighbours' states, so its weight in the filled states and at the Fermi level can be too high."], "values": {"filled_shells": {"Sc 3d": {"electrons_per_atom": 1.8, "centre_eV": -1.26, "lower_mark_eV": -4.5, "upper_mark_eV": -0.2}, "Ag 4d": {"electrons_per_atom": 9.7, "centre_eV": -5.33, "lower_mark_eV": -6.1, "upper_mark_eV": -4.5}, "Al 3p": {"electrons_per_atom": 2.6, "centre_eV": -2.34, "lower_mark_eV": -5.8, "upper_mark_eV": -0.6}}, "states_at_the_fermi_level_per_eV_per_atom": 0.69, "mean_states_per_eV_per_atom_in_ranges_from_the_fermi_level": {"−1.5 to 0 eV": 0.71, "−0.3 to 0 eV": 0.73, "0 to 0.3 eV": 0.6, "0 to 1.5 eV": 0.53}, "shares_at_the_fermi_level_percent": {"Sc 3d": 66, "Al 3p": 18, "Ag 4d": 2, "the rest": 14}, "states_at_the_fermi_level_per_eV_per_atom_of_its_element": {"Sc 3d": 1.13, "Ag 4d": 0.074, "Al 3p": 0.31}}, "structure": {"cell": {"a": 6.733, "c": 4.326}, "sites": [["Sc", "4g", 0.1651, 0.6651, 0], ["Ag", "2b", 0, 0, 0.5], ["Al", "4h", 0.3636, 0.8636, 0.5]], "relaxed_in": "r²SCAN", "starting_structure": "a calculated one from the Alexandria database"}, "ground_state": {"method": "r²SCAN", "program": "our DFT code", "energy_above_hull_meV_per_atom": 49, "magnetic_order": "none"}, "notes_on_the_results": {"notes": ["Within 1.5 eV of the Fermi level the density of states, per eV and atom and averaged over about 0.1 eV, is highest (0.84) at −0.30 eV. Within 1.5 eV of the Fermi level it is lowest (0.43) at +0.85 eV."]}, "run_times": {"this_property": ["Our DFT code, r²SCAN single point with density of states (10 atoms, 288 k-points, 1,500-point k-mesh for the density of states): 14 s on 16 vCPUs (AMD EPYC)."]}}